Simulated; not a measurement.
{"step": "Si–H → bare Si + H in a nearby bond, in a cell of charge +1", "site": "a dangling bond on Si, backed by three Si (a model of the Pb1 centre)", "place": "0.6 Å into the Si from interface 2, Si(001) under SiO₂", "stack": "SiO₂ on Si(001)", "series": ["H that leaves one passivated site, to end in a nearby bond (at H136, a dangling bond on Si, backed by three Si (a model of the Pb1 centre)) in a stack of SiO₂ on Si(001), by the charge", "the step X–H → bare X + H in a nearby bond, in a cell of charge +1 (X is the site's own atom), at the dangling bonds in a stack of SiO₂ on Si(001)"], "model": "The clean cell has 258 atoms and is 12.2 × 12.2 Å in the plane. It repeats 18 Å of Si and 12 Å of amorphous SiO₂, with no vacuum. In the plane the Si has r²SCAN's lattice constant (a = 5.444 Å). The film is one small, fully bonded network of about 2.3 g/cm³, which stands in for the glass. The channel's atoms with one, two and three bonds to O number 2, 6 and 2 at interface 1, and 4, 5 and 2 at interface 2. The cell is one of 48 networks that were annealed by switching bonds under a model of springs, with six H atoms on chosen sorts of site. The learned potential PET-MAD relaxed the lowest, and r²SCAN chose among eight for a low energy, a clean gap, a small field in the channel and a usual density. The cell was aged until 47 anneals and pushes with PET-MAD proposed nothing that r²SCAN put 0.01 eV lower. r²SCAN then relaxed its atoms and its period. A real interface has many local structures, and this is only one.", "method": "Plane-wave PAW DFT in our DFT code, with waves that fade out about a cutoff of 510 eV and end at 561, the one k-point (¼, ¼, ¼) and 0.01 eV of Gaussian smearing. A model of springs sketched routes for this step, with its possible partners and the sides from which they meet. A learned potential followed those, and proposed 4 routes. The meta-GGA r²SCAN took a single point at each one's top, and relaxed the ends of each, with all atoms free in a fixed lattice. It ran a climbing-image nudged elastic band of five inner images on 2 of them, and the one with about the lowest top is given, with a preference for the named bonds and for low ends. The screened hybrid HSE06 then relaxed that route's ends and band again. The values in the double range-separated hybrid HISS are single points on HSE06's structures. A charge's periodic images are removed by this study's own solution of Komsa and Pasquarello's model for layered dielectrics. A band edge is the bulk's in the same functional, lined up by the potential in its layer. Every functional's start, top and end were solved with a search for lower electronic states. This is one step at one site of one model, and another mechanism can be lower. The energies have no vibrations, tunnelling or temperature.", "known_errors": "Against 10 measured activation energies of H₂'s reaction with dangling bonds and of the H's loss, with zero-point terms, HSE06 was 0.35 eV off on average (16% of their size). That missed our marks, but beat predicting no change between like cases. The others' mean misses were: HISS 0.36 eV (17%), r²SCAN 0.39 eV (18%). At the Si and Ge of a channel, its barriers counted from H₂ in the gas were on average 0.33 eV too low (21%), and its energies to free an H atom 0.48 eV too high (18%). Some of the measured barriers count from H₂ dissolved in the oxide, which could move that first error by 0.1 eV (6%) either way. Those are all in Si, SiGe, SiC or SiO₂, and no other material's, passivant's or step's energy was checked. This stack's HSE06 barrier for holes from Si into amorphous SiO₂, as a mean over its interfaces, is 0.74 eV (17%) under the median of 4 laboratories' measurements. This stack's HSE06 barrier for electrons from the valence edge of Si into amorphous SiO₂, as a mean over its interfaces, is 0.49 eV (12%) under the median of 2 laboratories' measurements. In 162 cases drawn at random, a wider search from another seed found a top over 0.1 eV lower in r²SCAN for 11, by up to 1.05 eV (65% of its barrier). In 124 cases, VASP's r²SCAN barrier on the same structures differed by 0.01 eV on average (0.9%).", "notes": ["In HSE06, HISS and r²SCAN the start has a hole in the stack's own bands, or on atoms further from the site. Its energy then may depend on this thin cell, so no barrier or reaction energy uses it."], "conventions": "The reaction energy is the end's less the start's. Each is this route's own local minimum, with the reactants or the products side by side, and their lowest form can lie well under it. Atoms keep their numbers in the clean stack, but for added ones and the site's own H, which follow those, and z runs across the layers. Each near atom is given in one periodic image, so a bond may cross the cell's edge. An IAO charge is an atom's charge in our DFT code's intrinsic atomic orbitals. This thin cell's gap is wider than the bulk's, so it can hold a carrier on atoms that it would leave in a thick layer.", "bonds_in_HSE06": {"broken": ["Si4–Si17", "Si7–H259"], "formed": ["Si4–H259", "Si17–H259"]}, "reverse_barrier_eV": {"HSE06": 0.68, "HISS": 0.82, "r²SCAN": 0.64}, "eV over the neutral passivated site alone and a hole at the valence edge of Si": {"top": {"HSE06": 2.41, "HISS": 2.42, "r²SCAN": 2.51}, "end": {"HSE06": 1.73, "HISS": 1.61, "r²SCAN": 1.87}}, "paths": {"HSE06": {"distance_along_it_angstrom": [0.0, 0.57, 1.25, 1.93, 2.52, 3.23, 4.0], "uncorrected_energy_eV": [0.0, 0.12, 0.73, 1.67, 2.08, 1.58, 1.4], "lengths_angstrom": {"Si4–Si17": [2.36, 2.36, 2.39, 2.38, 2.53, 2.88, 3.07], "Si4–H259": [4.09, 3.66, 3.06, 2.64, 2.1, 1.64, 1.61], "Si7–H259": [1.48, 1.49, 1.48, 1.58, 2.01, 2.64, 3.02], "Si17–H259": [3.17, 2.96, 2.45, 1.82, 1.58, 1.6, 1.61]}}, "r²SCAN": {"distance_along_it_angstrom": [0.0, 0.6, 1.18, 1.87, 2.47, 3.24, 3.95], "uncorrected_energy_eV": [0.0, 0.13, 0.6, 1.7, 2.17, 1.68, 1.52], "lengths_angstrom": {"Si4–Si17": [2.37, 2.36, 2.38, 2.39, 2.53, 2.92, 3.09], "Si4–H259": [4.1, 3.63, 3.11, 2.61, 2.1, 1.64, 1.62], "Si7–H259": [1.49, 1.48, 1.49, 1.56, 2.03, 2.69, 3.03], "Si17–H259": [3.18, 2.96, 2.55, 1.9, 1.59, 1.6, 1.61]}}}, "hydrogen's_vibrations_in_r²SCAN": {"moving_atoms_with_all_others_held": ["H259"], "harmonic_modes_per_cm": {"start": [612, 633, 2166], "top": ["736i", 664, 1677], "end": [568, 925, 1890]}, "zero_point_energy_to_add_eV": {"barrier": {"H": -0.066, "D": -0.047}, "reverse_barrier": {"H": -0.065, "D": -0.046}, "reaction_energy": {"H": -0.002, "D": -0.001}}}, "rates": {"about": "Estimates as (kT/h) exp(−barrier/kT), with any zero-point term above, and with no entropy or tunnelling. They are for atoms that already lie as at that end, so the supply of a reactant isn't in them. A barrier under 0.15 eV has none, nor has a path with no top between its ends, or an end that is held or that lies over a dip. The isotope ratio is from the harmonic partition functions of the modes above. An error of 0.1 eV is a factor of 18 at 125 °C, and of 6 at 400 °C.", "reverse at 125 °C": {"log10_per_second": {"HSE06": 5.1, "HISS": 3.4, "r²SCAN": 5.6}, "spread_in_decades": 2.2, "rate_over_that_with_D_for_every_moving_H": 1.9}, "reverse at 400 °C": {"log10_per_second": {"HSE06": 8.5, "HISS": 7.5, "r²SCAN": 8.8}, "spread_in_decades": 1.3, "rate_over_that_with_D_for_every_moving_H": 1.6}}, "electrons_in_HSE06": {"gap of Si, eV": 1.13, "start": {"iao_charges": {"H259": -0.05, "Si7": 0.0, "Si4": 1.09, "Si17": -0.1}, "hirshfeld_spins": {"Si13": 0.02, "Si34": 0.02, "Si1": 0.01, "Si12": 0.01}}, "top": {"iao_charges": {"H259": 0.04, "Si7": -0.07, "Si4": 1.14, "Si17": 0.02}, "hirshfeld_spins": {"Si7": 0.56}, "localised orbitals over the valence edge of Si": [{"eV": 0.48, "spin": "down", "filling": 0.0, "largest_shares": {"Si7": 0.33, "Si17": 0.09, "H259": 0.08, "Si28": 0.07}}]}, "end": {"iao_charges": {"H259": -0.17, "Si7": -0.1, "Si4": 1.3, "Si17": 0.21}, "hirshfeld_spins": {"Si7": 0.59}, "localised orbitals over the valence edge of Si": [{"eV": 0.6, "spin": "down", "filling": 0.0, "largest_shares": {"Si7": 0.42, "Si17": 0.09}}]}}, "ends_in_HSE06": {"start": [{"atom": "H259", "bonds_angstrom": {"Si7": 1.485}}, {"atom": "Si7", "bonds_angstrom": {"H259": 1.485, "Si17": 2.35, "Si16": 2.37, "Si8": 2.404}, "bond_angles_degrees": [107.7, 108.5, 109.1, 109.5, 110.7, 111.2]}, {"atom": "Si4", "bonds_angstrom": {"O257": 1.641, "O217": 1.645, "Si15": 2.328, "Si17": 2.364}, "bond_angles_degrees": [101.6, 103.5, 107.6, 112.1, 113.0, 118.2]}, {"atom": "Si17", "bonds_angstrom": {"Si28": 2.341, "Si7": 2.35, "Si4": 2.364, "Si23": 2.391}, "bond_angles_degrees": [102.0, 103.5, 109.5, 112.4, 114.5, 115.0]}], "end": [{"atom": "H259", "bonds_angstrom": {"Si17": 1.61, "Si4": 1.614}, "bond_angles_degrees": [144.9]}, {"atom": "Si7", "bonds_angstrom": {"Si17": 2.312, "Si16": 2.342, "Si8": 2.401}, "bond_angles_degrees": [101.1, 109.9, 113.4]}, {"atom": "Si4", "bonds_angstrom": {"O257": 1.605, "H259": 1.614, "O217": 1.615, "Si15": 2.291}, "bond_angles_degrees": [97.7, 101.1, 107.9, 111.0, 117.6, 118.5]}, {"atom": "Si17", "bonds_angstrom": {"H259": 1.61, "Si7": 2.312, "Si28": 2.334, "Si23": 2.374}, "bond_angles_degrees": [95.1, 98.9, 107.5, 111.9, 115.8, 122.8]}]}, "near_atoms_in_HSE06_angstrom": {"start": {"H259": [0.16, -1.89, -1.12], "Si17": [-0.05, 0.0, 1.42], "Si7": [0.95, -1.68, 0.12], "Si4": [-0.87, 1.84, 0.19], "O217": [0.03, 2.39, -1.08], "O257": [-2.35, 1.3, -0.27], "O205": [1.41, 0.83, -2.56], "Si174": [1.42, 2.31, -1.92], "Si8": [3.2, -0.99, -0.4], "Si23": [-2.0, -0.69, 2.63], "Si28": [1.63, 0.61, 2.93], "O134": [3.7, 0.24, 0.5], "O188": [2.68, 2.6, -0.96], "Si160": [2.42, -0.28, -3.15], "Si3": [-3.91, 0.85, 0.03], "O235": [3.46, -0.64, -1.96], "Si16": [1.03, -3.66, 1.42], "O191": [1.59, -1.62, -3.5], "Si15": [-1.35, 3.66, 1.55], "O204": [-2.87, -2.99, -1.49], "O135": [4.25, -2.15, -0.02], "Si37": [2.27, -1.29, 4.16], "Si143": [-2.56, -2.9, -3.08], "O215": [-1.07, -3.39, -3.46], "O209": [2.29, -3.91, -2.3], "Si27": [2.87, -3.16, 2.82], "Si5": [-1.69, 5.48, 0.11], "O178": [-2.71, 4.96, -1.07]}, "top, those over 0.1 Å from the start": {"H259": [0.0, 0.0, 0.0], "Si17": [-0.06, -0.04, 1.58], "Si7": [1.08, -1.68, 0.25], "Si28": [1.73, 0.65, 2.94], "O134": [3.81, 0.29, 0.48]}, "end, those over 0.1 Å from the start": {"H259": [-0.04, 1.02, 0.65], "Si17": [0.03, -0.27, 1.61], "Si7": [1.04, -1.76, 0.15], "Si4": [-1.01, 2.13, 0.0], "O217": [-0.08, 2.52, -1.26], "Si28": [1.7, 0.59, 3.0], "O188": [2.56, 2.61, -0.91]}}, "other_routes_in_r²SCAN": ["Its top lies 0.07 eV over the given one's."], "run_times": ["r²SCAN relaxation in our DFT code (258 atoms): 66 s on 16 vCPUs (AMD EPYC).", "r²SCAN single point with a search for lower states in our DFT code, 4 runs (258 atoms): 119 to 458 s each on 16 vCPUs (AMD EPYC).", "sketches of the reaction's routes from a model of springs: 6 s on 2 vCPUs (AMD EPYC).", "searches for saddles and their ends with a learned potential, and not DFT (258 atoms): 22 s on one shared H100.", "r²SCAN single point in our DFT code, 4 runs (258 atoms): 69 to 206 s each on 16 vCPUs (AMD EPYC, Intel Xeon).", "r²SCAN relaxation of a reaction's end in our DFT code, 8 runs (258 atoms): 128 to 189 s each on 16 vCPUs (AMD EPYC, Intel Xeon).", "r²SCAN elastic band in our DFT code, 2 runs (258 atoms): 3,718 to 3,994 s each on 32 vCPUs (Intel Xeon).", "HSE06 relaxation in our DFT code (258 atoms): 20 s on one H100.", "HSE06 single point with a search for lower states in our DFT code (258 atoms): 34 s on one H200.", "HSE06 relaxation of a reaction's end in our DFT code, 2 runs (258 atoms): 20 to 22 s each on one H100.", "HSE06 elastic band in our DFT code (258 atoms): 214 s on one H100.", "HSE06 single point with a search for lower states in our DFT code, 3 runs (258 atoms): 1,228 to 1,420 s each on 32 vCPUs (AMD EPYC 9755).", "HISS single point with a search for lower states in our DFT code, 3 runs (258 atoms): 1,212 to 1,363 s each on 32 vCPUs (AMD EPYC 9755).", "HISS single point with a search for lower states in our DFT code (258 atoms): 60 s on one H200.", "r²SCAN displacements of hydrogen in our DFT code, 3 runs (258 atoms): 544 to 981 s each on 16 vCPUs (AMD EPYC 9755, Intel Xeon, Intel Xeon 6975P-C)."]}